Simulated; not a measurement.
{"formula": "HfTiBiAs", "space_group": "P-6m2", "property": "Bader charges", "method": {"name": "r²SCAN, with Bader's analysis of the density", "program": "our DFT code", "known_error": "In our tests on over 100 crystals, our DFT code's and VASP's mean charges of an element differed by 0.01 e in the median, and by about 0.3 e at most, in perchlorates, where our DFT code's match a calculation with all the electrons."}, "notes": ["Sites are numbered by element in the order of the structure's list, and are given only where an element's atoms differ by 0.05 e or more.", "A Bader charge is not an oxidation state: in a salt it's usually smaller, and in an alloy it also counts how the atoms share the space.", "Our own script averages the atoms' charges, and gives any maximum of the density on a bond between two like atoms of a non-metal or metalloid to those atoms.", "Electrons between the atoms, as in an electride, count as an atom's unless the density has a maximum there.", "The values leave out spin–orbit coupling."], "structure": {"cell": {"a": 3.865, "c": 13.094}, "sites": [["Hf", "2g", 0, 0, 0.3481], ["Ti", "2h", "1/3", "2/3", 0.1435], ["Bi", "1a", 0, 0, 0], ["Bi", "1d", "1/3", "2/3", 0.5], ["As", "2i", "2/3", "1/3", 0.239]], "relaxed_in": "r²SCAN", "starting_structure": "a calculated one from the Open Quantum Materials Database"}, "values": {"mean_charges_e": {"Hf": 1.57, "Ti": 1.34, "Bi": -1.13, "As": -1.78}, "charges_of_unlike_sites_e": {"Bi1": -1.02, "Bi2": -1.23}, "mean_basin_volumes_Å3": {"Hf": 15.2, "Ti": 11.5, "Bi": 32.4, "As": 25.5}}, "ground_state": {"method": "r²SCAN", "program": "our DFT code", "energy_above_hull_meV_per_atom": 42, "magnetic_order": "none"}, "run_times": {"this_property": ["Our DFT code, r²SCAN single point with Bader charges (8 atoms, 676 k-points): 28 s on 4 vCPUs (AMD EPYC)."]}}